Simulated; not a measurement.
{"formula": "Na2Ni3Cl8", "space_group": "R-3m", "property": "relaxed structure and formation energy", "method": {"name": "r²SCAN+U (U = 2.4 eV on Ni)", "program": "dft", "known_error": "On oxides and halides with a U in our tests, it missed measured formation enthalpies by 0.03 eV per atom and volumes by 1% on average. Its competing phases and elements may have used any of our builds. Put on one zero, their energies agreed within 0.13 meV per atom in nine of ten, but about one magnetic run in fifty ended in another state."}, "notes": ["A learned potential took the relaxation's first steps, and DFT finished it. No distortion of lower symmetry was looked for, except any that an order of spins or orbitals brings, so the crystal may be unstable against one.", "The hull is built from a list of measured and predicted phases of these elements, in the same method. Most of those were relaxed by a learned potential and then loosely by DFT, which in a few left the potential's cell as it was.", "The energies of the metals with a U, and of O₂, F₂ and Cl₂, each have a shift that is fitted to measured formation enthalpies.", "A label such as Cl1 counts that element's sites, in the structure's order.", "The formation energy is relative to bcc Na, Ni's fitted energy and Cl₂'s fitted energy.", "Our list of phases has no other structure of this formula, so none was compared.", "Its gap is called direct or indirect in the zone of the magnetic cell, which is twice as large as the crystal's primitive cell and folds its bands.", "In our tests on five chlorides and bromides, the gap in r²SCAN with a U was up to 1.5 eV too narrow.", "r²SCAN+U can choose the wrong magnetic order, or give one to a crystal that really has none."], "caution": "Some of these results are doubtful; see the notes after them.", "values": {"formation_energy_eV_per_atom": -1.345, "energy_above_hull_meV_per_atom": 20, "band_gap_eV": 3.27, "gap_is_direct": false, "least_direct_gap_eV": 3.35, "density_g_per_cm3": 2.97, "volume_Å3_per_atom": 21.75, "magnetic_order": "antiferromagnetic", "kind_of_order_is_decided_in_this_method": false, "net_moment_μB_per_formula_unit": 0.0, "dimensions_of_bonding": 3, "is_polar": false, "nearest_neighbours_Å": {"Ni–Cl": 2.42, "Na–Cl": 2.77}, "neighbours": {"Na": "6 Cl (3 at 2.77 and 3 at 2.80 Å) [NaCl₆ trigonal prism]", "Ni": "6 Cl (4 at 2.42 and 2 at 2.44 Å) [NiCl₆ octahedron, angles 86 to 94°]", "Cl1": "3 Ni at 2.44 Å", "Cl2": "2 Ni at 2.42 Å (95° apart) and 2 Na at 2.77 and 2.80 Å"}, "shortest_distances_of_other_pairs_Å": {"Ni–Ni": 3.56, "Na–Ni": 3.93}, "lowest_mixture_of_other_formulas": [{"formula": "NiCl2", "space_group": "R-3m", "share_of_atoms": 0.692, "formation_energy_eV_per_atom": -1.044, "structure_is_from": "the Materials Project"}, {"formula": "NaCl", "space_group": "Fm-3m", "share_of_atoms": 0.308, "formation_energy_eV_per_atom": -2.086, "structure_is_from": "the Materials Project"}], "energy_above_that_mixture_meV_per_atom": 20}, "structure": {"cell": {"a": 7.116, "c": 19.34}, "sites": [["Na", "6c", 0, 0, 0.3402], ["Ni", "9d", 0.5, 0, 0.5], ["Cl", "6c", 0, 0, 0.0981], ["Cl", "18h", 0.1587, 0.8413, 0.2362]], "relaxed_in": "r²SCAN+U (U = 2.4 eV on Ni)", "before_relaxation": {"source": "a calculated one, made by putting other elements into a structure from the Materials Project or the Crystallography Open Database and relaxing it with the learned potential PET-OMat", "space_group": "R-3m", "cell": {"a": 7.16, "c": 19.221}, "sites": [["Na", "6c", 0, 0, 0.341], ["Ni", "9d", 0.5, 0, 0.5], ["Cl", "6c", 0, 0, 0.0989], ["Cl", "18h", 0.1574, 0.8426, 0.2353]]}}, "notes_on_the_results": {"notes": ["Through its 6 Cl, Na shares edges with 3 Na and 3 Ni, and corners with 6 Ni. Through its 6 Cl, Ni shares edges with 2 Na and 4 Ni, and corners with 4 Na.", "The relaxed crystal is itself among the listed phases, one built by analogy with a form of Na₂Mn₃Cl₈.", "The magnetic order is undecided, since the lowest states are too close to rank with confidence.", "The gap depends on the order: in r²SCAN+U and on the same k-points, another state, with a net moment of 6.0 μB per formula unit, has a gap that is 0.08 eV narrower.", "Occupations of the d shells' natural orbitals, out of 1 for each spin, with U = 2.4 eV on Ni: Ni, majority 1.00 × 5 and minority 1.00 × 3, 0.17, 0.16."]}, "run_times": {"relaxation_and_ground_state": ["The learned potential PET-OMat, first guess at the structure, which DFT may not use (13 atoms): 9 s on 4 vCPUs (AMD EPYC).", "r²SCAN+U single point, 8 runs: from 9 s (13 atoms, 50 k-points, spin-polarised) to 64 s (52 atoms, 16 k-points, spin-polarised, light settings) on 4 vCPUs (Intel Xeon), summing to 3.1 min.", "r²SCAN+U single point, 5 runs (26 atoms, spin-polarised): from 10 s (25 k-points, light settings) to 23 s (32 k-points, light settings) on 16 vCPUs (Intel Xeon), summing to 81 s.", "r²SCAN+U relaxation (13 atoms, 50 k-points, spin-polarised, 5 steps): 12 s on 16 vCPUs (Intel Xeon).", "r²SCAN+U single point with band energies (26 atoms, 81 k-points, bands at 28 k-points, spin-polarised): 1.9 min on 4 vCPUs (Intel Xeon 6975P-C).", "r²SCAN+U single point with band energies, 2 runs (26 atoms, 81 k-points, spin-polarised): 12 s (bands at 11 k-points) and 19 s (bands at 15 k-points) on 16 vCPUs (AMD EPYC).", "Together these used 53 vCPU-minutes."]}}